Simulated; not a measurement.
{"formula": "AuTe2Cl", "space_group": "Cmcm", "property": "Seebeck coefficient against doping and temperature", "of": {"carriers": "holes"}, "method": {"name": "Boltzmann equation at a constant relaxation time, on HSE06's bands with spin–orbit coupling, as our own script fitted them to its levels and r²SCAN's", "program": "The DFT code and BoltzTraP2 26.3.1", "known_error": "In our tests on five undoped semimetals at 300 K, it had the wrong sign in two, and missed the measured coefficients by 8 to 79 μV/K, while it gave another, Fe₂VAl, a false gap of about 1 eV. In later tests with the DFT code on ScAs and WSi₂, whose bands overlap by over 1 eV, it had the right signs, and missed their small coefficients by up to 7 μV/K. Our only test on a doped crystal whose bands overlap by over 0.1 eV in r²SCAN was Cu₃SbSe₄, which is really a semiconductor, and there it missed measured coefficients by up to 370 μV/K. Our checks add no k-points between the lines that a note describes, so a value can occasionally be off by several times what they show, above all where many bands cross near an edge, as in a supercell."}, "notes": ["Each mass is that of one parabolic band with as many holes and the same conductivity or Seebeck coefficient. Those are of the holes alone, and count the undoped crystal's own among them.", "While one sign of carrier conducts, the coefficient depends on how the relaxation time changes with energy, and not on its length. The second set of values has scattering in proportion to the density of states, which in doped crystals missed measurements by more, nearly always falling short, and sometimes had the wrong sign. Among undoped semimetals it had the measured sign in CoSi, NbP, NbAs, TaAs and ScAs, but on r²SCAN's bands not in Fe₂VAl.", "Doping only moves the Fermi level in the static crystal's bands, which is crude at 10²¹ per cm³. Phonon drag and polarons are left out, and whether the crystal can be so doped or so heated isn't calculated."], "caution": "Some of these results are doubtful; see the notes after them.", "values": {"net_doping_per_cm3": [1e+18, 1e+19, 1e+20, 1e+21], "seebeck_coefficient_microvolt_per_K": {"300 K": [6, 8, 23, null], "600 K": [9, 11, 31, null], "900 K": [2, 5, 28, null]}, "seebeck_coefficient_with_scattering_by_density_of_states_microvolt_per_K": {"300 K": [77, 77, 39, null], "600 K": [78, 76, 50, null], "900 K": [70, 69, 52, null]}, "seebeck_coefficient_by_axis_microvolt_per_K": {"a": {"300 K": [29, 28, 25, null], "600 K": [41, 41, 41, null], "900 K": [38, 39, 46, null]}, "b": {"300 K": [null, null, null, null], "600 K": [null, null, null, null], "900 K": [null, null, null, null]}, "c": {"300 K": [-50, -46, 16, null], "600 K": [-61, -57, 2, null], "900 K": [-67, -63, -15, null]}}, "conductivity_over_relaxation_time_1e18_per_ohm_m_s": {"300 K": [21, 21, 24, null], "600 K": [24, 24, 27, null], "900 K": [29, 29, 31, null]}, "conductivity_over_relaxation_time_by_axis_1e18_per_ohm_m_s": {"a": {"300 K": [45, 45, 58, null], "600 K": [50, 51, 61, null], "900 K": [59, 59, 67, null]}, "b": {"300 K": [null, null, null, null], "600 K": [null, null, null, null], "900 K": [null, null, null, null]}, "c": {"300 K": [16, 16, 14, null], "600 K": [21, 20, 19, null], "900 K": [27, 26, 25, null]}}, "undoped_seebeck_coefficient_microvolt_per_K": {"300 K": 6, "600 K": 8, "900 K": 2}, "undoped_seebeck_coefficient_with_scattering_by_density_of_states_microvolt_per_K": {"300 K": 77, "600 K": 78, "900 K": 70}, "undoped_seebeck_coefficient_by_axis_microvolt_per_K": {"a": {"300 K": 29, "600 K": 41, "900 K": 38}, "b": {"300 K": null, "600 K": null, "900 K": null}, "c": {"300 K": -50, "600 K": -62, "900 K": -68}}, "undoped_conductivity_over_relaxation_time_1e18_per_ohm_m_s": {"300 K": 21, "600 K": 24, "900 K": 29}, "undoped_conductivity_over_relaxation_time_by_axis_1e18_per_ohm_m_s": {"a": {"300 K": 45, "600 K": 50, "900 K": 59}, "b": {"300 K": null, "600 K": null, "900 K": null}, "c": {"300 K": 17, "600 K": 21, "900 K": 27}}, "undoped_carriers_of_each_sign_per_cm3": {"300 K": 5.7e+19, "600 K": 8e+19, "900 K": 1.1e+20}, "fermi_level_below_the_valence_band_top_eV": {"300 K": [0.17, 0.17, 0.24, null], "600 K": [0.19, 0.19, 0.25, null], "900 K": [0.22, 0.22, 0.27, null]}, "conductivity_mass_in_electron_masses": {"300 K": [0.099, 0.1, 0.13, null], "600 K": [0.12, 0.12, 0.14, null], "900 K": [0.15, 0.15, 0.17, null]}, "seebeck_mass_in_electron_masses": {"300 K": [0.25, 0.25, 0.23, null], "600 K": [0.25, 0.25, 0.25, null], "900 K": [0.26, 0.26, 0.26, null]}, "highest_power_factor_over_relaxation_time_1e10_W_per_m_K2_s": {"300 K": 1.5, "600 K": 5.1, "900 K": 11}, "doping_at_that_power_factor_per_cm3": {"300 K": 1e+20, "600 K": 8e+20, "900 K": 8e+20}, "seebeck_coefficient_at_that_power_factor_microvolt_per_K": {"300 K": 23, "600 K": 27, "900 K": 39}, "overlap_of_these_bands_eV": 0.21}, "structure": {"cell": {"a": 4.046, "b": 11.982, "c": 8.803}, "sites": [["Au", "4c", 0, 0.088, 0.25], ["Te", "8f", 0, 0.3898, 0.551], ["Cl", "4c", 0, 0.8373, 0.25]], "relaxed_in": "r²SCAN+rVV10", "starting_structure": "a measured one from the Crystallography Open Database"}, "ground_state": {"method": "r²SCAN+rVV10", "program": "dft", "energy_above_hull_meV_per_atom": 0, "magnetic_order": "none"}, "notes_on_the_results": {"notes": ["The bands are r²SCAN's, corrected by a fit to HSE06's own levels at 53 k-points. Near the edges the fit misses a point that is left out of it by about 9 meV, on average.", "The bands have an overlap of 0.21 eV, against an overlap of 0.27 eV in r²SCAN with spin–orbit coupling. A narrow gap or an overlap can change much with the method, and these results with it. HSE06 was made self-consistent on a thin k-mesh, which can widen a narrow gap by about 0.05 eV.", "Within 0.3 eV of their top, the valence bands have maxima at a point near k = (0, 0.58, 0) (2 valleys). Here k is in the reciprocal axes of the conventional cell. Valleys with a barrier of under 15 meV between them count as one. Where two bands cross, the interpolation can make the crossing look like a valley.", "The sums count the calculated bands' states within 1.2 eV of the band edges, with BoltzTraP2's limit on the Fermi function's argument (fd._FD_XMAX) set to 60. For the second set, our script finds the mean squared velocity at each energy in bins of 0.005 meV, on up to eight randomly shifted k-meshes.", "BoltzTraP2 interpolated the bands from 2,408 k-points that symmetry leaves distinct, and misses further points near the edges by about 1 meV. The crystal's lattice planes lie up to 8.8 Å apart, so each k-point near a band edge was put on a line of 16 across the zone, at right angles to those planes. As a check, the sums were repeated with lines of half as many, and with a Fourier series that is smoother from one line to the next, and on a coarser mesh of the interpolated bands, each time with other random shifts. That changes the given tables of Seebeck coefficients and conductivities by 5% or less, with a coefficient's size taken as at least 86 μV/K and at most 500. The values along an axis are null wherever it conducts under 2% as well as the best, since the fit's errors of a few meV can exceed the bands' own dispersion along it.", "If the real crystal has a gap, even HSE06 may leave it too narrow or closed, since the structure was relaxed without one, which can move the bonds that set it.", "The undoped crystal's own electrons and holes change the coefficient by 10 μV/K or more up to 10¹⁹ per cm³ at 300 K, up to 10²⁰ at 600 K and up to 10²⁰ at 900 K, and the second set's often at heavier doping and lower temperature too. Those values hang on the overlap, and on giving electrons and holes the same relaxation time.", "The undoped values hang on the overlap, and the coefficient above all on the assumption that electrons and holes have the same relaxation time.", "A Seebeck coefficient is also null where the Fermi level would lie over 0.5 eV beyond the overlap, which wasn't calculated.", "The values without an axis are for grains of all orientations side by side. It can conduct under 5% as well along b as it does at best, so the coefficient there is of little use, and a few carriers of the other sign can set it.", "The highest power factor is sought among the dopings of 10¹⁷ to 10²¹ per cm³ that give the coefficient the carriers' own sign, and leave the Fermi level within 0.5 eV of the overlap. At 600 and 900 K it is still rising at one of those limits. At 300, 600 and 900 K its coefficient is under 100 μV/K in size, so the carriers' own conduction of heat would leave a poor thermoelectric.", "The remaining notes are on the crystal's structure and ground state.", "Learned potentials relaxed some other structures of this formula and put them higher, and DFT didn't calculate them, so one may still be lower."]}, "run_times": {"this_property": ["r²SCAN single point, 2 runs (8 atoms): 8 s (48 k-points) and 21 s (432 k-points) on 4 vCPUs (AMD EPYC).", "r²SCAN single point with band energies, 2 runs (8 atoms, 240 k-points): 13 s (bands at 553 k-points) and 14 s (bands at 187 k-points) on 16 vCPUs (AMD EPYC).", "r²SCAN single point with band energies, 2 runs (8 atoms, 240 k-points): 15 s (bands at 7 k-points) and 17 s (bands at 14 k-points) on 4 vCPUs (AMD EPYC).", "r²SCAN+SOC single point with band energies, 11 runs (8 atoms, 240 k-points): from 14 s (bands at 4 k-points) to 39 s (bands at 124 k-points) on 16 vCPUs (AMD EPYC), summing to 5.3 min.", "Gaussian-process model of a hybrid's correction to the bands, 4 runs: 1 to 2 s each on 4 vCPUs (AMD EPYC), summing to 7 s.", "HSE06+SOC single point with band energies, 3 runs (8 atoms, 24 k-points, light settings): from 85 s (bands at 12 k-points) to 1.7 min (bands at 18 k-points) on 16 vCPUs (AMD EPYC), summing to 4.5 min.", "r²SCAN+SOC single point with band energies, 14 runs (8 atoms, 240 k-points): from 30 s to 86 s (both of those: bands at 120 k-points) on 16 vCPUs (Intel Xeon), summing to 15 min.", "BoltzTraP2, band interpolation and Boltzmann transport, 3 runs (8 atoms, 5 bands): from 2.0 min (2,213 irreducible k-points) to 2.1 min (2,408 irreducible k-points) on 16 vCPUs, summing to 6.2 min.", "BoltzTraP2, band interpolation and Boltzmann transport (8 atoms, 5 bands, 2,408 irreducible k-points): 71 s on 4 vCPUs (Intel Xeon).", "BoltzTraP2, band interpolation and search for valleys (8 atoms, 5 bands, 743 irreducible k-points): 35 s on 4 vCPUs (AMD EPYC).", "Together these used 8.6 vCPU-hours."]}}